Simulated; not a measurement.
{"formula": "CaPd4", "space_group": "I4/m", "property": "plasma frequency and Fermi velocity", "method": {"name": "r²SCAN", "program": "The DFT code and BoltzTraP2 26.3.1", "known_error": "In our tests on 28 metals, its plasma frequencies missed the measured ones by 13% in the median and were mostly too high, most of all in the magnets Fe and FeSn, at 1.7 and 2.6 times the measured."}, "notes": ["BoltzTraP2 interpolated the bands from 914 irreducible k-points. The sums over the Fermi surface are at 300 K, without spin–orbit coupling. The plasma frequency is Drude's, unscreened. All electrons are taken to have one mean free path λ, which isn't calculated. Correlations that make electrons heavier are left out."], "values": {"plasma_frequency_eV": 2.96, "rms_fermi_velocity_1e5_m_per_s": 3.96, "resistivity_times_mean_free_path_1e-16_ohm_m2": 23.8, "lowest_plasma_frequency_eV": 2.92, "highest_plasma_frequency_eV": 2.98, "resistivity_times_mean_free_path_along_best_axis_1e-16_ohm_m2": 22.9, "resistivity_times_mean_free_path_along_worst_axis_1e-16_ohm_m2": 26.0}, "structure": {"cell": {"a": 6.316, "c": 4.184}, "sites": [["Ca", "2a", 0, 0, 0], ["Pd", "8h", 0.1941, 0.4082, 0]], "relaxed_in": "r²SCAN", "starting_structure": "a calculated one from the Alexandria database"}, "ground_state": {"method": "r²SCAN", "program": "dft", "energy_above_hull_meV_per_atom": 58, "magnetic_order": "none"}, "notes_on_the_results": {"notes": ["The plasma frequency is 2.98 eV in the ab plane and 2.92 along c, with a root mean square of 2.96. On their own k-mesh, these sums have 0.36 states per eV and atom at the Fermi level.", "The resistivity times λ is 22.9 × 10⁻¹⁶ Ω m² in the ab plane and 26.0 along c, with a harmonic mean of 23.8."]}, "run_times": {"this_property": ["r²SCAN single point with band energies, 4 runs (5 atoms, 640 k-points): from 14 s (bands at 125 k-points) to 24 s (bands at 320 k-points) on 4 vCPUs (AMD EPYC), summing to 81 s.", "r²SCAN single point with band energies (5 atoms, 640 k-points, bands at 914 k-points): 8 s on 16 vCPUs (AMD EPYC).", "BoltzTraP2, band interpolation and Boltzmann transport, 3 runs (5 atoms, 4 bands): from 7 s (125 irreducible k-points) to 12 s (914 irreducible k-points) on 4 vCPUs (Intel Xeon), summing to 28 s.", "Together these used 9.4 vCPU-minutes."]}}